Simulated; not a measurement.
{"series": "Core levels after adsorption of substituted benzenes on bare Mo(110)", "what_changes": "the substituent", "about": "These values are gathered from the members' own records, and the series may have further members that aren't given here. A pair of members is compared in the methods that have both. The methods disagree on it if two put it in opposite orders, each by more than any stated margin, and it's otherwise too close to tell if one is within that margin. Signs are counted likewise. A percentage is null where the mean size is within the margin. Agreement between methods doesn't show that they're right.", "quantities": [{"quantity": "C 1s binding energy from the Fermi level, in eV", "methods_and_checks": ["Plane-wave PAW DFT in VASP 6.6.1, as the difference of total energies with and without a core hole, corrected on a surface for the hole's periodic images. Each functional takes the same structure, which r²SCAN+rVV10 in our DFT code relaxed, mostly from a learned potential's proposal. Each element's binding energies are tied to one measured line, so the functionals' agreement on their size shows little, and it's their changes between members that test them. The runs have a frozen core, and on our test molecules r²SCAN's 2p shifts of Al, Si, P and S were on average 6 to 7% larger than all-electron PySCF's, by up to 0.6 eV, and some metals' were off by as large a share or more. A small shift whose initial- and final-state parts nearly cancel can be off by a larger one. A member with unlike atoms of an element gives the sort that its note names. Unless the quantity names an element, that atom can be of another element from one member to the next, as the one that binds comes first. Outside metals each face has its own zero, its vacuum level, so a change of binding energy between faces includes that of their potentials, and spectra wouldn't show it as it stands. Members can differ in their site and coverage, and their own records have the known errors."], "members": [{"member": "C6H6", "note": "1s of C in C6H6, bonded to H and 2 C, and to Mo of the surface; the mean of 3 at 283.96 and 3 at 284.54 in r²SCAN; its sort is unchecked against measurements", "r²SCAN": 284.25, "RPBE": 284.25, "PBEsol": 284.34}, {"member": "aniline", "note": "1s of C in aniline, bonded to H and 2 C, and to 2 Mo of the surface; its sort is unchecked against measurements", "r²SCAN": 284.6, "RPBE": 284.62, "PBEsol": 284.73}, {"member": "PhSH", "note": "1s of C in PhSH, bonded to H and 2 C, and to 2 Mo of the surface; its sort is unchecked against measurements", "r²SCAN": 284.62, "RPBE": 284.63, "PBEsol": 284.75}, {"member": "benzaldehyde", "note": "1s of C in benzaldehyde, bonded to H, O and C, and to Mo of the surface; its sort is unchecked against measurements", "r²SCAN": 285.72, "RPBE": 285.69, "PBEsol": 285.81}], "agreement": {"margin": 0.1, "all methods": {"on_each_member's_sign": {"agree": 4, "disagree": 0}, "on_each_pair's_order": {"agree": 5, "disagree": 0, "too_close_to_tell": 1}}, "RPBE against r²SCAN": {"on_each_member's_sign": {"agree": 4, "disagree": 0}, "on_each_pair's_order": {"agree": 5, "disagree": 0, "too_close_to_tell": 1}, "mean_difference": 0.0, "mean_absolute_difference_as_percent_of_the_mean_size": 0.0, "mean_absolute_difference_in_changes_between_members_as_percent_of_their_mean_size": 3.6}, "PBEsol against r²SCAN": {"on_each_member's_sign": {"agree": 4, "disagree": 0}, "on_each_pair's_order": {"agree": 5, "disagree": 0, "too_close_to_tell": 1}, "mean_difference": 0.11, "mean_absolute_difference_as_percent_of_the_mean_size": 0.0, "mean_absolute_difference_in_changes_between_members_as_percent_of_their_mean_size": 3.6}}}, {"quantity": "shift of the named atom's line from the free molecule's, in eV", "methods_and_checks": ["Plane-wave PAW DFT in VASP 6.6.1, as the difference of total energies with and without a core hole, corrected on a surface for the hole's periodic images. Each functional takes the same structure, which r²SCAN+rVV10 in our DFT code relaxed, mostly from a learned potential's proposal. Each element's binding energies are tied to one measured line, so the functionals' agreement on their size shows little, and it's their changes between members that test them. The runs have a frozen core, and on our test molecules r²SCAN's 2p shifts of Al, Si, P and S were on average 6 to 7% larger than all-electron PySCF's, by up to 0.6 eV, and some metals' were off by as large a share or more. A small shift whose initial- and final-state parts nearly cancel can be off by a larger one. A member with unlike atoms of an element gives the sort that its note names. Unless the quantity names an element, that atom can be of another element from one member to the next, as the one that binds comes first. Outside metals each face has its own zero, its vacuum level, so a change of binding energy between faces includes that of their potentials, and spectra wouldn't show it as it stands. Members can differ in their site and coverage, and their own records have the known errors."], "members": [{"member": "C6H6", "note": "1s of C in C6H6, bonded to H and 2 C, and to Mo of the surface; the mean of 3 at -1.73 and 3 at -1.14 in r²SCAN; counted from free C6H6's C bonded to H and 2 C; its sort is unchecked against measurements", "r²SCAN": -1.43, "RPBE": -1.54, "PBEsol": -1.32}, {"member": "aniline", "note": "1s of N in aniline, bonded to 2 H and C, and to Mo of the surface; counted from free aniline's N bonded to 2 H and C; its sort is unchecked against measurements", "r²SCAN": -0.12, "RPBE": -0.27, "PBEsol": -0.05}, {"member": "PhSH", "note": "2p3/2 of S in PhSH, bonded to H and C, and to 2 Mo of the surface; counted from free PhSH's S bonded to H and C; its sort is unchecked against measurements", "r²SCAN": -0.64, "RPBE": -0.82, "PBEsol": -0.57}, {"member": "benzaldehyde", "note": "1s of O in benzaldehyde, bonded to C, and to Mo of the surface; counted from free benzaldehyde's O bonded to C; its sort is unchecked against measurements", "r²SCAN": -1.84, "RPBE": -1.92, "PBEsol": -1.67}], "agreement": {"margin": 0.1, "all methods": {"on_each_member's_sign": {"agree": 3, "disagree": 0, "too_close_to_tell": 1}, "on_each_pair's_order": {"agree": 6, "disagree": 0}}, "RPBE against r²SCAN": {"on_each_member's_sign": {"agree": 4, "disagree": 0}, "on_each_pair's_order": {"agree": 6, "disagree": 0}, "mean_difference": -0.13, "mean_absolute_difference_as_percent_of_the_mean_size": 12.9, "mean_absolute_difference_in_changes_between_members_as_percent_of_their_mean_size": 5.7}, "PBEsol against r²SCAN": {"on_each_member's_sign": {"agree": 3, "disagree": 0, "too_close_to_tell": 1}, "on_each_pair's_order": {"agree": 6, "disagree": 0}, "mean_difference": 0.105, "mean_absolute_difference_as_percent_of_the_mean_size": 10.4, "mean_absolute_difference_in_changes_between_members_as_percent_of_their_mean_size": 5.7}}}, {"quantity": "shift from the substrate's own line, of a surface atom that the species has changed, in eV", "methods_and_checks": ["Plane-wave PAW DFT in VASP 6.6.1, as the difference of total energies with and without a core hole, corrected on a surface for the hole's periodic images. Each functional takes the same structure, which r²SCAN+rVV10 in our DFT code relaxed, mostly from a learned potential's proposal. Each element's binding energies are tied to one measured line, so the functionals' agreement on their size shows little, and it's their changes between members that test them. The runs have a frozen core, and on our test molecules r²SCAN's 2p shifts of Al, Si, P and S were on average 6 to 7% larger than all-electron PySCF's, by up to 0.6 eV, and some metals' were off by as large a share or more. A small shift whose initial- and final-state parts nearly cancel can be off by a larger one. A member with unlike atoms of an element gives the sort that its note names. Unless the quantity names an element, that atom can be of another element from one member to the next, as the one that binds comes first. Outside metals each face has its own zero, its vacuum level, so a change of binding energy between faces includes that of their potentials, and spectra wouldn't show it as it stands. Members can differ in their site and coverage, and their own records have the known errors."], "members": [{"member": "C6H6", "note": "3d5/2 of surface Mo bonded to 10 Mo, and to C of the species; its sort is unchecked against measurements", "r²SCAN": -0.21, "RPBE": -0.22, "PBEsol": -0.22}, {"member": "aniline", "note": "3d5/2 of surface Mo bonded to 10 Mo, and to 3 C of the species; its sort is unchecked against measurements", "r²SCAN": -0.15, "RPBE": -0.16, "PBEsol": -0.16}, {"member": "PhSH", "note": "3d5/2 of surface Mo bonded to 10 Mo, and to 3 C of the species; its sort is unchecked against measurements", "r²SCAN": -0.21, "RPBE": -0.2, "PBEsol": -0.2}, {"member": "benzaldehyde", "note": "3d5/2 of surface Mo bonded to 10 Mo, and to O of the species; its sort is unchecked against measurements", "r²SCAN": 0.28, "RPBE": 0.23, "PBEsol": 0.23}], "agreement": {"margin": 0.1, "all methods": {"on_each_member's_sign": {"agree": 4, "disagree": 0}, "on_each_pair's_order": {"agree": 3, "disagree": 0, "too_close_to_tell": 3}}, "RPBE against r²SCAN": {"on_each_member's_sign": {"agree": 4, "disagree": 0}, "on_each_pair's_order": {"agree": 3, "disagree": 0, "too_close_to_tell": 3}, "mean_difference": -0.015, "mean_absolute_difference_as_percent_of_the_mean_size": 9.4, "mean_absolute_difference_in_changes_between_members_as_percent_of_their_mean_size": 11.8}, "PBEsol against r²SCAN": {"on_each_member's_sign": {"agree": 4, "disagree": 0}, "on_each_pair's_order": {"agree": 3, "disagree": 0, "too_close_to_tell": 3}, "mean_difference": -0.015, "mean_absolute_difference_as_percent_of_the_mean_size": 9.4, "mean_absolute_difference_in_changes_between_members_as_percent_of_their_mean_size": 11.8}}}]}